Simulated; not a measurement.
{"step": "Ir(CH2CHCH2)* + H* → Ir* + CH3CHCH2*", "face": "IrSi(011)", "about": "Part of a network of reactions for the thermal atomic layer deposition of IrSi on itself. The slab was cut from the crystal at rev-vdW-DF2's lattice (a = 5.556, b = 3.295, c = 6.265 Å), and is 7.4 Å thick, with its lowest 50% of atoms held and Si outermost. In rev-vdW-DF2 it had the lowest surface energy, by only 1 to 3%, of 38 endings of 9 low-index faces that aren't polar, each in its smallest cell, at chemical potentials midway between those of the film's equilibria with its two neighbouring solids. In rev-vdW-DF2's tests of this slab with Cl, CO and an adatom, a finer k-mesh than the energies' moved an energy of adsorption by up to 0.03 eV (1.6%), and more held layers by 0.07 eV (4.1%), where the percentages are of those energies' mean size.", "method": "Plane-wave PAW DFT in our DFT code. rev-vdW-DF2 made the structures and vibrations, from starts that learned potentials proposed, and r²SCAN+rVV10, optB88-vdW and RPBE are single points on those structures. optB88-vdW is close kin to rev-vdW-DF2, so their agreement shows little, and RPBE has no dispersion, so it binds large fragments too weakly. A star marks what is adsorbed. Each fragment is alone in its cell on a clean face, where a film that grows is crowded and rough. Energies are electronic, with no zero-point energy unless they say so. The slab is Ir48Si48, with its lowest 48 atoms held, in a cell of 1.57 nm² by 25 Å, with a dipole correction. Its k-mesh is 2×2 shifted for structures and 2×2 shifted for energies, which are extrapolated from a Gaussian smearing of 0.2 eV. Each energy had a search for lower electronic states. rev-vdW-DF2's also tested for a magnet, and the other methods have spin only where it found one. Wavenumbers are with the slab held still, so by the reduced mass the stretch of a bond to one of its atoms is too low, by up to about half where that atom is much the lighter. Reactants and products are each at their lowest found, and apart, from runs that aren't among those timed here. Atoms count as bonded within 1.22 times the sum of their covalent radii plus 0.1 Å, and hollows of different stacking aren't told apart.", "search": "The learned potential PET-MAD began 64 scans, and refined the lowest, which it also tried at 24 other places. Another learned potential climbed from 32 copies of the lowest tops. A second search began from a low pose of Ir(CH2CHCH2)* that DFT had relaxed. DFT tried 1 of the lowest paths, and a lower one may exist. Moves between sites and conformers are taken to be faster than the step. One calculator jumped between all these structures, which is the likely cause of any warning on its trajectory's energy.", "known_errors": ["Against 15 barriers of small molecules on Ru, Rh, Ir and NiAl, derived from measurements (three are those of functionals that match molecular beams, one of them RPBE), the mean absolute error was 0.41 eV (46% of the mean size) in rev-vdW-DF2, 0.50 (55%) in r²SCAN+rVV10, 0.35 (39%) in optB88-vdW and 0.16 (18%) in RPBE. On average rev-vdW-DF2 put the 7 from the gas 0.56 eV (77%) too low, the 5 splittings on the surface 0.29 eV (31%) too low and the 3 recombinations 0.28 eV (22%) too high. In rev-vdW-DF2, 29 differences between them of over 0.2 eV (0.87 on average) were 58% off, and 86% had the right sign. So rev-vdW-DF2 missed our pass mark (0.2 eV and 25%, with differences under 50% off and 85% right in sign). RPBE met it. Trends between faces are barely tested. No measured case had a halogen, a precursor or a large ligand, or was on Mo or a silicide.", "In all 26 whole reactions that were checked against tabulated enthalpies (of metal halides, carbonyls and RuO₄), all four methods put the way from the gaseous precursor to the film too far uphill, by a mean 1.6 to 1.9 eV a molecule (47% to 57% of the mean size). Their spread doesn't show this error, and how it's shared among the steps is unknown.", "A random 162 steps were searched again on PET-MAD alone, about three times as hard and from another seed. In rev-vdW-DF2 its top was over 0.1 eV lower (about 14% of a typical barrier) in 24, and that much higher in 11. Only 10 of the lower ones were converged saddles that lead to the products, and those were at most 0.5 eV lower.", "As a test of the program alone, VASP made r²SCAN+rVV10 single points on the same structures for 1099 steps of smaller fragments without spin. Its barriers differed from our DFT code's by a mean 0.004 eV (0.6% of their mean size), and by at most 0.03."], "outcome": "The top is a saddle that was converged on DFT's forces, with a negative curvature along its mode. DFT relaxations from its two sides gave the structures before and after it. Those could stop at 0.05 eV/Å, so either may be a shelf and no true minimum. It's the highest point of a path of several stages, not all of which DFT followed.", "top_above_the_reactants_eV": {"rev-vdW-DF2": 1.77, "r²SCAN+rVV10": 2.1, "optB88-vdW": 1.57, "RPBE": 1.66, "range": "0.53 eV, 30% of their mean size (0.53 eV without RPBE)"}, "reaction_energy_eV": {"rev-vdW-DF2": 0.88, "r²SCAN+rVV10": 1.09, "optB88-vdW": 0.73, "RPBE": 1.01, "range": "0.36 eV, 39% of their mean size (0.36 eV without RPBE)", "signs": "agree"}, "rates": {"about": "By transition-state theory, at kT/h over the highest in free energy of the top and the two sides, with no tunnelling, diffusion or count of equivalent paths. Where two fragments meet, a constant is per site, and is to be multiplied by both coverages. The adsorbate's atoms vibrate harmonically on a rigid slab, with imaginary modes and those under 50 cm⁻¹ raised to that, which understates the entropy of what is loosely bound.", "°C": [200, 300, 400], "forward": {"rev-vdW-DF2_zero_point_change_to_the_top_eV": 0.07, "rev-vdW-DF2_prefactor_over_the_top_at_300_°C_per_s": "1.4e+13", "log10_rate_constant_per_s": {"rev-vdW-DF2": [-6.5, -3.0, -0.6], "r²SCAN+rVV10": [-10.0, -5.9, -3.1], "optB88-vdW": [-4.3, -1.2, 0.9], "RPBE": [-5.2, -2.0, 0.3], "range": [5.7, 4.7, 4.0], "range_without_RPBE": [5.7, 4.7, 4.0]}}, "backward": {"rev-vdW-DF2_zero_point_change_to_the_top_eV": -0.03, "rev-vdW-DF2_prefactor_over_the_top_at_300_°C_per_s": "5.8e+13", "log10_rate_constant_per_s": {"rev-vdW-DF2": [4.5, 6.2, 7.3], "r²SCAN+rVV10": [3.1, 5.1, 6.4], "optB88-vdW": [5.1, 6.7, 7.8], "RPBE": [7.0, 8.3, 9.2], "range": [3.9, 3.2, 2.8], "range_without_RPBE": [2.0, 1.6, 1.4]}}}, "in_rev-vdW-DF2": {"apart": {"Ir(CH2CHCH2)*": "Ir to 4 Ir and 2 Si", "H*": "H to 1 Ir", "Ir*": "Ir to 4 Ir and 2 Si", "CH3CHCH2*": "C to 1 Si; C to 1 Ir"}, "along_the_path": {"before": {"eV_against_the_top_on_the_structures_mesh": -0.81, "parting_Ir1–C7_Å": 2.1, "forming_C2–H10_Å": 1.1, "bonded": "Ir to 4 Ir and 2 Si; C to 1 Si"}, "top": {"eV_against_the_top_on_the_structures_mesh": 0.0, "parting_Ir1–C7_Å": 2.9, "forming_C2–H10_Å": 1.1, "bonded": "Ir to 4 Ir and 2 Si; C to 1 Si (×2)"}, "after": {"eV_against_the_top_on_the_structures_mesh": -0.18, "parting_Ir1–C7_Å": 3.76, "forming_C2–H10_Å": 1.1, "bonded": "Ir to 4 Ir and 2 Si"}}, "at_the_top": {"bonds_to_the_slab_Å": {"Ir1–Si(s)": [2.27, 2.32], "Ir1–Ir(s)": [2.56, 2.65, 2.72, 2.88], "C5–Si(s)": [2.23], "C7–Si(s)": [2.23]}, "own_bonds_Å": {"C2–C5": 1.5, "C5–C7": 1.4}, "bader_charge_e": -1.09, "bader_charges_e": {"Ir1": -0.93, "C2": 0.03, "C5": -0.21, "C7": -0.22}, "work_function_eV": {"clean": 4.95, "with_it": 4.36}, "d_band_centre_of_the_bonded_atoms_when_clean_eV": -2.11, "largest_move_of_a_slab_atom_Å": 0.74, "wavenumbers_cm-1": "137i 53 74 113 125 138 152 191 220 316 398 691 821 855 887 932 1001 1148 1212 1351 1367 1419 1432 1465 2913 2979 3017 3019 3058 3117", "structure_Å": "Ir1 0.00 0.00 0.62; C2 3.82 -0.73 3.04; H3 4.05 -0.93 4.10; H4 4.75 -0.82 2.47; C5 2.77 -1.69 2.58; H6 3.08 -2.72 2.38; C7 1.39 -1.43 2.72; H8 0.67 -2.25 2.69; H9 1.06 -0.50 3.19; H10 3.47 0.32 2.97; Si(s) -0.26 0.18 -1.68; Ir(s) 1.83 1.36 -0.72; Ir(s) -2.52 -0.18 -0.75; Ir(s) -0.55 -2.16 -0.62; Ir(s) -0.80 2.37 -0.46; Si(s) 1.92 -1.22 0.56"}}, "run_times": ["a search for a fragment's poses with the learned potential PET-MAD (105 atoms): 576 s on 16 vCPUs (AMD EPYC).", "a search for a step's saddles with the learned potential PET-MAD, 2 runs (106 atoms): 2,696 to 5,535 s each on 16 vCPUs (AMD EPYC).", "rev-vdW-DF2 search for a saddle and its ends in our DFT code, with the learned potential PET-MAD choosing the steps, 3 runs (106 atoms): 861 to 11,449 s each on 16 vCPUs (AMD EPYC, Intel Xeon).", "rev-vdW-DF2 relaxation of a slab in our DFT code (96 atoms): 55 s on 16 vCPUs (AMD EPYC).", "rev-vdW-DF2 single point on a slab in our DFT code, with a search for lower electronic states, 3 runs (96 to 106 atoms): 29 to 1,002 s each on 16 vCPUs (AMD EPYC, Intel Xeon).", "r²SCAN+rVV10 single point on a slab in our DFT code, with a search for lower electronic states, 2 runs (96 to 106 atoms): 116 to 155 s each on 16 vCPUs (AMD EPYC).", "optB88-vdW single point on a slab in our DFT code, with a search for lower electronic states, 2 runs (96 to 106 atoms): 31 to 75 s each on 16 vCPUs (AMD EPYC).", "RPBE single point on a slab in our DFT code, with a search for lower electronic states, 2 runs (96 to 106 atoms): 21 to 56 s each on 16 vCPUs (AMD EPYC).", "searches for saddles and their ends with a learned potential, and not DFT (106 atoms): 39 s on one shared H100.", "rev-vdW-DF2 relaxation of a held top in our DFT code, with the learned potential PET-MAD choosing the steps (106 atoms): 157 s on 16 vCPUs (Intel Xeon).", "rev-vdW-DF2 force constants of an adsorbate by finite differences in our DFT code, 2 runs (106 atoms): 1,583 to 1,833 s each on 16 vCPUs (Intel Xeon)."]}